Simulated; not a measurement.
{"formula": "C8H14ClGaN6S2", "space_group": "P-1", "property": "point defect", "of": {"defect": "O on Cl's site"}, "method": {"name": "HSE06 supercell at one k-point, with the atoms held where r²SCAN+rVV10 left them after a search in PBEsol, and corrected for its size", "program": "VASP 6.6.1, with our DFT code for the band gap and the permittivities, and pydefect 0.10.1 for the correction"}, "notes": ["Charges from +1 to −1 were calculated, in a supercell of 192 atoms whose images lie 13.2 Å apart. There, at one mean-value k-point, away from Γ, VASP relaxed eight defect structures with PBEsol, and then, with r²SCAN+rVV10, the best at each charge that the defect held. A relaxation stops, often at its first step in the second functional, once it is predicted to gain under 4 meV more in the first or 8 meV in the second, and that gain is counted. One that runs out of steps may have up to 50 meV left. The size correction (after Kumagai and Oba) uses a static permittivity of 3.3 to 5.5 by axis."], "caution": "Some of these results are doubtful; see the notes after them.", "values": {"stable_charges": null, "transition_levels": null}, "structure": {"cell": {"a": 7.432, "b": 8.3, "c": 12.78, "alpha": 71.93, "beta": 87.4, "gamma": 63.33}, "sites": [["Ga", "2i", 0.0586, 0.1718, 0.1995], ["C", "2i", 0.0292, 0.8267, 0.2345], ["C", "2i", 0.0585, 0.3017, 0.7665], ["C", "2i", 0.2068, 0.7694, 0.3089], ["C", "2i", 0.2396, 0.7585, 0.9803], ["C", "2i", 0.237, 0.1644, 0.5373], ["C", "2i", 0.3285, 0.5693, 0.3809], ["C", "2i", 0.4687, 0.0165, 0.3213], ["C", "2i", 0.4913, 0.7768, 0.0878], ["N", "2i", 0.0433, 1.0002, 0.8347], ["N", "2i", 0.1962, 0.9326, 0.913], ["N", "2i", 0.2557, 0.9044, 0.3017], ["N", "2i", 0.3672, 0.9997, 0.6288], ["N", "2i", 0.3829, 0.6809, 0.0655], ["N", "2i", 0.4246, 0.8716, 0.357], ["H", "2i", 0.0151, 0.561, 0.2983], ["H", "2i", 0.0483, 0.325, 0.8468], ["H", "2i", 0.123, 0.1344, 0.509], ["H", "2i", 0.1629, 0.2917, 0.5626], ["H", "2i", 0.2199, 0.2324, 0.7572], ["H", "2i", 0.2653, 0.5416, 0.4598], ["H", "2i", 0.3238, 0.1934, 0.4693], ["H", "2i", 0.3288, 0.8921, 0.6574], ["H", "2i", 0.3307, 0.4693, 0.3414], ["H", "2i", 0.3847, 0.9179, 0.0907], ["H", "2i", 0.4176, 0.3101, 0.8326], ["H", "2i", 0.4258, 0.5439, 0.1117], ["H", "2i", 0.41, 0.2062, 0.9762], ["H", "2i", 0.4825, 0.543, 0.399], ["S", "2i", 0.1228, 0.6208, 0.97], ["S", "2i", 0.3332, 0.229, 0.2114], ["Cl", "2i", 0.1532, 0.7201, 0.6782]], "relaxed_in": "r²SCAN+rVV10", "starting_structure": "a measured one from the Crystallography Open Database"}, "ground_state": {"method": "r²SCAN+rVV10", "program": "our DFT code", "energy_above_hull_meV_per_atom": 221, "magnetic_order": "none"}, "notes_on_the_results": {"notes": ["VASP then ran HSE06 on three of the defect's structures and on the perfect cell, with the atoms held. Those are the states that were stable in r²SCAN or might become so, and the hybrid hasn't tested any other charge. The valence-band top is the perfect cell's highest level, moved by r²SCAN's step from its k-point to the true top, and the gap of 2.3 eV is HSE06's by our DFT code.", "Its levels in HSE06 aren't settled, since not every run finished soundly.", "Counting from the valence-band top, the study from r²SCAN+rVV10's energies, in the same gap, has (0/−1) at 0.72 eV.", "These further numbers aren't settled. By HSE06's own states, at 0 and −1, (0/−1) lies 1.09 eV above the valence-band top.", "The remaining notes are on the crystal's structure and ground state.", "Its volume ends 5% smaller than in the measured structure from which it began. The calculation leaves out thermal and zero-point expansion.", "In our tests on crystals of molecules, so narrow a gap in r²SCAN+rVV10 was typically 25 to 40% narrower than HSE06's, which may itself be too narrow."], "on_the_method": {"known_error": "Only two deep acceptors' levels were checked, which were 0.06 and 0.13 eV deeper than measured."}}, "run_times": {"this_property": ["Our DFT code, r²SCAN single point, 2 runs (64 atoms): 10 s (18 k-points) and 33 s (75 k-points) on 16 vCPUs (Intel Xeon).", "Our DFT code, r²SCAN single point with band energies, 3 runs (64 atoms): from 30 s (18 k-points, bands at 38 k-points) to 63 s (18 k-points, bands at 95 k-points) on 16 vCPUs (Intel Xeon), summing to 2.2 min.", "Our DFT code, HSE06 single point with band energies (64 atoms, 18 k-points, bands at 2 k-points): 6.1 min on 32 vCPUs (Intel Xeon).", "Our DFT code, r²SCAN DFPT Γ-point phonons, permittivity and Born charges with their ground state (64 atoms, 24 k-points, further k-points of its own for the field's response): 3.7 min on 16 vCPUs (AMD EPYC).", "pydefect, finite-size charge corrections, 13 runs: 2 to 4 s each on 4 vCPUs (AMD EPYC), summing to 33 s.", "Its runs, timed or not, include those on the perfect crystal, and the semilocal search for the defect's structures."]}}